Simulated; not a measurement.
{"formula": "ScZr2NiIr2Al3", "space_group": "Amm2", "property": "electric field gradients and quadrupole couplings", "method": {"name": "r²SCAN", "program": "our DFT code", "known_error": "These runs use's own PAW data, which differ from the ground state's."}, "notes": ["The gradients are for atoms at rest. Vzz is the tensor's principal value of largest size. A coupling is the size of eQVzz/h, for the isotope's tabulated quadrupole moment Q (Stone, IAEA, INDC(NDS)-0833, 2021). A site's number counts its element's sites in the structure's order.", "Spin–orbit coupling is left out, which can move the gradients at and beside Ir. In our tests it moved some heavy elements' by next to nothing, and Bi's in Bi₂Se₃ by over half."], "caution": "Some of these results are doubtful; see the notes after them.", "structure": {"cell": {"a": 3.495, "b": 12.204, "c": 7.058}, "sites": [["Sc", "2a", 0, 0, 0], ["Zr", "4d", 0, 0.2038, 0.3898], ["Ni", "2a", 0, 0, 0.5876], ["Ir", "4e", 0.5, 0.1686, 0.0945], ["Al", "2b", 0.5, 0, 0.3436], ["Al", "4e", 0.5, 0.1208, 0.7174]], "relaxed_in": "r²SCAN", "starting_structure": "a calculated one from the Open Quantum Materials Database"}, "values": {"sites": {"Sc": {"Vzz_1e21_V_per_m2": 2.64, "asymmetry": 0.17, "isotope": "45Sc", "quadrupole_coupling_size_MHz": 14.0, "highest_NQR_line_MHz": 3.0}, "Zr": {"Vzz_1e21_V_per_m2": 6.09, "asymmetry": 0.59, "isotope": "91Zr", "quadrupole_coupling_size_MHz": 25.9, "highest_NQR_line_MHz": 7.33}, "Ni": {"Vzz_1e21_V_per_m2": 3.35, "asymmetry": 0.21, "isotope": "61Ni", "quadrupole_coupling_size_MHz": 13.1, "highest_NQR_line_MHz": 6.6}, "Ir": {"Vzz_1e21_V_per_m2": 39.8, "asymmetry": 0.05, "Vzz_axis": "along a", "isotope": "191Ir", "quadrupole_coupling_size_MHz": 785, "highest_NQR_line_MHz": 393}, "Al1": {"Vzz_1e21_V_per_m2": 0.86, "asymmetry": 0.52, "isotope": "27Al", "quadrupole_coupling_size_MHz": 3.06, "highest_NQR_line_MHz": 0.876}, "Al2": {"Vzz_1e21_V_per_m2": 0.82, "asymmetry": 0.57, "isotope": "27Al", "quadrupole_coupling_size_MHz": 2.91, "highest_NQR_line_MHz": 0.826}}}, "ground_state": {"method": "r²SCAN", "program": "our DFT code", "energy_above_hull_meV_per_atom": 39, "magnetic_order": "none"}, "notes_on_the_results": {"notes": ["By Löwdin's projections in our DFT code, Ir's d orbitals hold 8.08 electrons, and dxy + dx²−y² − (dxz + dyz)/2 − dz² is 0.00, with z along the axis of Vzz. These counts move charge from anions to cations, so they compare only between sites with like neighbours, and to about 0.03 electron. A positive imbalance makes Vzz more positive, but uneven p orbitals, which aren't counted, often outweigh it.", "The gradient at Ir is less sure than the known error says.", "The gradient at Ni is less sure than the known error says. In our repeats of gradients over 0.3 × 10²¹ V/m² that passed our other checks, our DFT code's and VASP's sizes differed by over a quarter at 17 of 48 sites of Ni, against 4% of the sites of most other elements.", "At Sc, Zr, Ni, Al1 and Al2, a coarser mesh of k-points may change the gradient by up to a quarter, or by 0.04 × 10²¹ V/m² where it is small."]}, "run_times": {"this_property": ["Our DFT code, r²SCAN single point with electric field gradients (9 atoms, 2,688 k-points): 2.6 min on 4 vCPUs (Intel Xeon).", "Our DFT code, r²SCAN single point with electric field gradients on a coarser k-mesh as a check (9 atoms, 1,248 k-points): 42 s on 4 vCPUs (Intel Xeon).", "Our DFT code, r²SCAN single point (9 atoms, 576 k-points): 42 s on 4 vCPUs (AMD EPYC).", "Together these used 16 vCPU-minutes."]}}